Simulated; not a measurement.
{"formula": "AgPu2F8", "space_group": "C2/m", "property": "relaxed structure and formation energy", "method": {"name": "r²SCAN", "program": "dft", "known_error": "On compounds of Pa to Cm in our tests, with or without rVV10, it missed over 50 measured formation enthalpies by 0.07 to 0.08 eV per atom and 147 volumes by 2.2% on average."}, "notes": ["A learned potential took the relaxation's first steps, and DFT finished it. No distortion of lower symmetry was looked for, except any that an order of spins or orbitals brings, so the crystal may be unstable against one.", "The values with spin–orbit coupling rest on a further run, with no atom moved and the spins started along c. All the others leave it out. With Pa to Cm we haven't tested the coupling's effect on the formation energy against measurement, and it can differ much between functionals and between programs.", "The hull is built from a list of measured and predicted phases of these elements, in the same method. Most of those were relaxed by a learned potential and then loosely by DFT, which in a few left the potential's cell as it was.", "In our tests the cohesive energies of 22 transition metals missed by 0.4 eV per atom on average, and a compound carries its elements' errors in proportion.", "In our tests the cohesive energies of Th to Cm missed by up to 1 eV per atom.", "The density takes Pu's mass number as 244.", "The states at the Fermi level are averaged over about 0.1 eV.", "A label such as F1 counts that element's sites, in the structure's order.", "The formation energy is relative to fcc Ag, distorted δ-Pu (not its usual form, antiferromagnetic in r²SCAN, unlike the real metal) and F₂ molecules.", "Our list of phases has no other structure of this formula, so none was compared.", "A partly filled 5f shell has several states in r²SCAN, and a calculation can end in one that is up to 0.1 eV per atom above the lowest, with another gap and another ranking of the magnetic orders.", "The moments on plutonium are the spins alone, without the orbital moment, which opposes the spin and is usually as large or larger. The real moments on plutonium, and their order, may be quite different, or they may vanish.", "Plutonium has no stable isotope, so this crystal is radioactive.", "Without a U, r²SCAN can turn an insulating oxide or halide with moments into a metal.", "r²SCAN can give a metal moments that are too large, or that the real one lacks, and can choose the wrong order."], "caution": "Some of these results are doubtful; see the notes after them.", "values": {"formation_energy_eV_per_atom": -3.5, "energy_above_hull_meV_per_atom": 42, "cohesive_energy_eV_per_atom": 4.99, "band_gap_eV": 0.0, "states_at_fermi_level_per_eV_per_atom": 0.68, "unenhanced_sommerfeld_coefficient_mJ_per_K2_per_mol_of_atoms": 1.61, "density_g_per_cm3": 7.8, "volume_Å3_per_atom": 14.48, "magnetic_order": "ferromagnetic", "kind_of_order_is_decided_in_this_method": true, "net_moment_μB_per_formula_unit": 9.0, "formation_energy_with_spin_orbit_eV_per_atom": -3.505, "band_gap_with_spin_orbit_eV": 0.0, "states_at_fermi_level_with_spin_orbit_per_eV_per_atom": 0.87, "dimensions_of_bonding": 3, "is_polar": false, "nearest_neighbours_Å": {"Pu–F": 2.24, "F–F": 2.34, "Ag–F": 2.43}, "neighbours": {"Ag": "6 F (4 at 2.43 and 2 at 2.47 Å)", "Pu": "9 F at 2.24 to 2.46 Å", "F1": "2 Pu at 2.32 and 2.36 Å and 1 Ag at 2.47 Å", "F2": "3 F (1 at 2.34, 1 at 2.39 and 1 at 2.41 Å) and 3 Pu (1 at 2.37 and 2 at 2.46 Å)", "F3": "2 Pu at 2.24 and 2.46 Å and 1 Ag at 2.43 Å"}, "shortest_distances_of_other_pairs_Å": {"Ag–Pu": 3.73, "Pu–Pu": 3.98}, "lowest_mixture_of_other_formulas": [{"formula": "PuF4", "space_group": "C2/c", "share_of_atoms": 0.909, "formation_energy_eV_per_atom": -3.897, "structure_is_from": "the Materials Project"}, {"formula": "Ag", "share_of_atoms": 0.091}], "energy_above_that_mixture_meV_per_atom": 42}, "structure": {"cell": {"a": 11.197, "b": 7.254, "c": 4.11, "beta": 107.34}, "sites": [["Ag", "2a", 0, 0, 0], ["Pu", "4i", 0.3256, 0, 0.5916], ["F", "4i", 0.2208, 0, 1.0001], ["F", "4i", 0.4443, 0, 0.2004], ["F", "8j", 0.138, 0.1967, 0.4267]], "relaxed_in": "r²SCAN", "before_relaxation": {"source": "a calculated one from the Alexandria database", "space_group": "C2/m", "cell": {"a": 11.523, "b": 7.376, "c": 4.098, "beta": 107.97}, "sites": [["Ag", "2a", 0, 0, 0], ["Pu", "4i", 0.3277, 0, 0.5865], ["F", "4i", 0.2232, 0, 0.9903], ["F", "4i", 0.4433, 0, 0.1971], ["F", "8j", 0.1385, 0.202, 0.407]]}}, "notes_on_the_results": {"notes": ["Through its 6 F, Ag shares faces with 2 Pu, and corners with 6 Pu. Through its 9 F, Pu shares a face with 1 Ag, edges with 6 Pu, and corners with 3 Ag.", "Any gap is under 0.05 eV. Its Fermi level lies about 0.1 eV above a gap of about 0.7 eV, with 1 electron between them for every 11 atoms, and about 0.2 eV below a gap of about 0.5 eV, with 1 hole between them for every 11 atoms. r²SCAN puts the filled 5f levels of plutonium too high and the empty ones too low, which can close a gap, and then makes its magnetic order unreliable.", "Spin–orbit coupling's change in the states at the Fermi level is so large that it may come from a sharp peak in the density of states, and is then unreliable."]}, "run_times": {"relaxation_and_ground_state": ["The learned potential PET-OMat, first guess at the structure, which DFT may not use (11 atoms): 9 s on 4 vCPUs (Intel Xeon).", "r²SCAN single point (11 atoms, 60 k-points, spin-polarised): 43 s on 4 vCPUs (Intel Xeon).", "r²SCAN single point, 18 runs (spin-polarised): from 9 s (22 atoms, 84 k-points, light settings) to 3.5 min (22 atoms, 300 k-points) on 16 vCPUs, summing to 13 min.", "r²SCAN relaxation, 3 runs (spin-polarised): from 90 s (22 atoms, 144 k-points, 5 steps) to 1.7 min (11 atoms, 288 k-points, 8 steps) on 16 vCPUs, summing to 4.8 min.", "r²SCAN relaxation (22 atoms, 126 k-points, spin-polarised, 5 steps): 2.1 min on 32 vCPUs (Intel Xeon).", "r²SCAN single point with band energies, 2 runs (11 atoms, 600 k-points, spin-polarised): 63 s (bands at 21 k-points) and 1.8 min (bands at 381 k-points) on 16 vCPUs (Intel Xeon).", "r²SCAN single point with density of states (11 atoms, 135 k-points, 1,080-point k-mesh for the density of states, spin-polarised): 36 s on 16 vCPUs (Intel Xeon).", "r²SCAN+SOC single point with density of states (11 atoms, 135 k-points, 1,080-point k-mesh for the density of states): 2.3 min on 16 vCPUs (AMD EPYC).", "Together these used 7.5 vCPU-hours."]}}